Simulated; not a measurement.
{"formula": "Cs2Tl2SnBr6", "space_group": "C2/m", "property": "relaxed structure and formation energy", "method": {"name": "r²SCAN+rVV10", "program": "our DFT code"}, "notes": ["A learned potential took the relaxation's first steps, and DFT finished it. No distortion of lower symmetry was looked for, except any that an order of spins or orbitals brings, so the crystal may be unstable against one.", "The values with spin–orbit coupling rest on a further run, with no atom moved. All the others leave it out. In our tests on six compounds, our DFT code and VASP differed by 0.01 eV per atom on average in the coupling's effect on the formation energy.", "The hull is built from a list of measured and predicted phases of these elements, in the same method. Most of those were relaxed by a learned potential and then loosely by DFT, which in a few left the potential's cell as it was.", "Without spin–orbit coupling, which lowers free atoms of Tl, Pb, Bi and Po, the cohesive energy is too high.", "A label such as Br1 counts that element's sites, in the structure's order.", "The formation energy is relative to bcc Cs, hcp Tl, grey Sn and solid Br₂.", "Our list of phases has no other structure of this formula, so none was compared.", "Without spin–orbit coupling, the gap in r²SCAN+rVV10 of a halide of Tl or Pb is typically about 10% too narrow.", "With spin–orbit coupling a gap in r²SCAN+rVV10 is usually too narrow, so it needn't be nearer the real one than the gap without."], "structure": {"cell": {"a": 9.081, "b": 14.183, "c": 7.344, "beta": 112.31}, "sites": [["Cs", "4g", 0, 0.346, 0], ["Tl", "4h", 0, 0.1826, 0.5], ["Sn", "2a", 0, 0, 0], ["Br", "4i", 0.1845, 0, 0.7406], ["Br", "8j", 0.2248, 0.1476, 0.2472]], "relaxed_in": "r²SCAN+rVV10", "before_relaxation": {"source": "a calculated one from the Alexandria database", "space_group": "C2/m", "cell": {"a": 9.031, "b": 14.317, "c": 7.964, "beta": 110.31}, "sites": [["Cs", "4g", 0, 0.3445, 0], ["Tl", "4h", 0, 0.1752, 0.5], ["Sn", "2a", 0, 0, 0], ["Br", "4i", 0.1864, 0, 0.7493], ["Br", "8j", 0.216, 0.1488, 0.236]]}}, "values": {"formation_energy_eV_per_atom": -1.273, "energy_above_hull_meV_per_atom": 65, "cohesive_energy_eV_per_atom": 2.97, "band_gap_eV": 2.79, "gap_is_direct": false, "least_direct_gap_eV": 2.81, "density_g_per_cm3": 4.83, "volume_Å3_per_atom": 39.77, "magnetic_order": "none", "formation_energy_with_spin_orbit_eV_per_atom": -1.239, "band_gap_with_spin_orbit_eV": 2.54, "least_direct_gap_with_spin_orbit_eV": 2.56, "dimensions_of_bonding": 3, "is_polar": false, "nearest_neighbours_Å": {"Sn–Br": 2.98, "Tl–Br": 3.22, "Cs–Br": 3.53}, "neighbours": {"Cs": "6 Br (2 at 3.53, 2 at 3.54 and 2 at 3.61 Å) [CsBr₆ octahedron, angles 71 to 107°]", "Tl": "6 Br (2 at 3.22, 2 at 3.28 and 2 at 3.46 Å) [TlBr₆ octahedron, angles 73 to 106°]", "Sn": "6 Br (2 at 2.98 and 4 at 3.01 Å) [SnBr₆ octahedron]", "Br1": "1 Sn at 2.98 Å, 2 Tl at 3.22 Å and 2 Cs at 3.53 Å", "Br2": "1 Sn at 3.01 Å, 2 Tl at 3.28 and 3.46 Å and 2 Cs at 3.54 and 3.61 Å"}, "lowest_mixture_of_other_formulas": [{"formula": "Cs4SnBr6", "space_group": "R-3c", "share_of_atoms": 0.429, "formation_energy_eV_per_atom": -1.741, "structure_is_by_analogy": true}, {"formula": "TlBr", "space_group": "Pm-3m", "share_of_atoms": 0.364, "formation_energy_eV_per_atom": -0.954, "structure_is_from": "the Materials Project"}, {"formula": "CsSn2Br5", "space_group": "I4/mcm", "share_of_atoms": 0.208, "formation_energy_eV_per_atom": -1.18, "structure_is_from": "the Materials Project"}], "energy_above_that_mixture_meV_per_atom": 65}, "notes_on_the_results": {"notes": ["Through its 6 Br, Tl shares edges with 3 Tl and 2 Sn, and corners with 2 Sn. Through its 6 Br, Sn shares edges with 4 Tl, and corners with 4 Tl. That count leaves out Cs.", "No moments survive from a start with parallel spins.", "The band gap is indirect, from a point near k = (0, 0.67, 0) to the zone-boundary point k = (0, 1, 0). At their nearest, the two edges' k-points lie 0.15 Å⁻¹ apart. The least direct gap lies at the zone-boundary point k = (0, 1, 0). Here k is in the reciprocal axes of the conventional cell."], "on_the_method": {"known_error": "On compounds with a large volume per atom in our tests, it missed measured formation enthalpies by 0.06 eV per atom and volumes by 1.7% on average. Its competing phases and elements may have used any of our builds. Put on one zero, their energies agreed within 0.13 meV per atom in nine of ten, but about one magnetic run in fifty ended in another state."}}, "run_times": {"relaxation_and_ground_state": ["The learned potential PET-MAD, first guess at the structure, which DFT may not use (11 atoms): 12 s on 4 vCPUs (Intel Xeon).", "Our DFT code, r²SCAN+rVV10 single point, 2 runs (11 atoms): 10 s (20 k-points) and 44 s (3×3×3 k-mesh, spin-polarised) on 4 vCPUs (Intel Xeon).", "Our DFT code, r²SCAN+rVV10 relaxation, 3 runs (11 atoms): from 3 s (3×3×3 k-mesh, 2 steps) to 11 s (96 k-points, 2 steps) on 16 vCPUs, summing to 21 s.", "Our DFT code, r²SCAN+rVV10 single point with band energies, 2 runs (11 atoms, 3×3×3 k-mesh): 5 s (bands at 79 k-points) and 8 s (bands at 33 k-points) on 16 vCPUs.", "Our DFT code, r²SCAN+rVV10 single point with band energies (11 atoms, 3×3×3 k-mesh, bands at 17 k-points): 18 s on 4 vCPUs (Intel Xeon).", "Our DFT code, r²SCAN+rVV10+SOC single point with band energies, 2 runs (11 atoms, 20 k-points): 11 s (bands at 11 k-points) and 16 s (with a search for the band edges over many further k-points) on 16 vCPUs (Intel Xeon).", "Together these used 22 vCPU-minutes."]}}